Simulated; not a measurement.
{"formula": "Nb4FeRu5", "space_group": "C2/m", "property": "magnetic moments under pressure", "method": {"name": "r²SCAN, from cells of slightly less and more volume with the shape and atoms relaxed, at 0 K", "program": "dft", "known_error": "In our tests of r²SCAN on three strongly magnetic metals, the net moment's fall with pressure was within 12% of the measured one in two of them, but three times too small in YFe₂, and in 29 crystals whose d ln m/d ln V was 1 or more, another meta-GGA found no magnetic order in half, and typically differed by a factor of two in the rest."}, "notes": ["The remaining notes are on the crystal's structure and ground state.", "r²SCAN puts the magnetic metals Cr, Fe and Co too low in energy beside many of their compounds, so one that has been made can seem unstable, most of all where that element is among its competing phases.", "r²SCAN can give a metal moments that are too large, or that the real one lacks, and can choose the wrong order."], "structure": {"cell": {"a": 14.391, "b": 4.284, "c": 5.337, "beta": 112.36}, "sites": [["Nb", "4i", 0.1955, 0, 0.1253], ["Nb", "4i", 0.4193, 0, 0.6629], ["Fe", "2a", 0, 0, 0], ["Ru", "2c", 0, 0, 0.5], ["Ru", "4i", 0.2025, 0, 0.6146], ["Ru", "4i", 0.3829, 0, 0.1394]], "relaxed_in": "r²SCAN", "starting_structure": "a calculated one from the Alexandria database"}, "values": {"log_moment_slope_with_log_volume": 2.39, "hydrostatic_bulk_modulus_GPa": 235}, "ground_state": {"method": "r²SCAN", "program": "dft", "energy_above_hull_meV_per_atom": 52, "magnetic_order": "ferromagnetic"}, "notes_on_the_results": {"notes": ["With 2% less and more volume (steps of 0.02 in ln V), and the shape and atoms relaxed, in the same magnetic order, the pressure changes by +4.92 and −4.48 GPa, which is a bulk modulus of 235 GPa. Each 1% of volume changes a by 0.37%, b by 0.32% and c by 0.31%, and the angles too.", "The integral of the spin density's size, which is 0.36 μB per atom, changes by −4.77% when squeezed and by +4.80% when stretched, so d ln m/d ln V is 2.39. The net moment changes by −0.094 and +0.104 μB per formula unit."]}, "run_times": {"this_property": ["r²SCAN relaxation in a fixed cell, 7 runs (10 atoms, 576 k-points, spin-polarised): from 25 s to 2.5 min (both of those: 3 steps) on 16 vCPUs, summing to 8.5 min."]}}